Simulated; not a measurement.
{"formula": "MnAmSbO6", "space_group": "P-31c", "property": "Bader charges", "method": {"name": "r²SCAN+U (U = 1.7 eV on Mn), with Bader's analysis of the density", "program": "our DFT code", "known_error": "In our tests on over 100 crystals, our DFT code's and VASP's mean charges of an element differed by 0.01 e in the median, and by about 0.3 e at most, in perchlorates, where our DFT code's match a calculation with all the electrons."}, "notes": ["A Bader charge is not an oxidation state: in a salt it's usually smaller, and in an alloy it also counts how the atoms share the space.", "Our own script averages the atoms' charges, and gives any maximum of the density on a bond between two like atoms of a non-metal or metalloid to those atoms.", "The values leave out spin–orbit coupling.", "The remaining notes are on the crystal's structure and ground state.", "Nearly all the compounds of Am from which the hull is built are copies of like elements' compounds, so a missing competing phase is likelier than usual.", "A partly filled 5f shell has several states in r²SCAN, and a calculation can end in one that is up to 0.1 eV per atom above the lowest, with another gap and another ranking of the magnetic orders. In our tests against measurement, r²SCAN bound trivalent americium too weakly, by about 0.8 eV for each Am atom, and tetravalent by 0.4. So it can make americium divalent where it really isn't.", "The ground state's moments on americium are the spins alone, without the orbital moments that spin–orbit coupling brings. In trivalent americium, the usual kind, the orbital moment cancels the spin, so americium may really have no moment.", "r²SCAN puts the filled 5f levels of americium too high and the empty ones too low, so the real gap may be much wider than r²SCAN's, as it was by 1.5 to 2 eV in our tests of three dioxides.", "The ground state's two gaps alone don't show whether spin–orbit coupling has inverted the bands.", "With spin–orbit coupling a gap in r²SCAN+U is usually too narrow, unless the bands are inverted, so it needn't be nearer the real one than the gap without.", "r²SCAN+U can choose the wrong magnetic order, or give one to a crystal that really has none."], "caution": "The crystal's structure or ground state is in some doubt; see the notes after the results.", "values": {"mean_charges_e": {"Mn": 2.01, "Am": 2.27, "Sb": 3.05, "O": -1.22}, "mean_basin_volumes_Å3": {"Mn": 6.7, "Am": 18.1, "Sb": 8.9, "O": 13.5}}, "structure": {"cell": {"a": 5.113, "c": 10.132}, "sites": [["Mn", "2c", "1/3", "2/3", 0.25], ["Am", "2b", 0, 0, 0], ["Sb", "2d", "2/3", "1/3", 0.25], ["O", "12i", 0.0099, 0.3724, 0.1435]], "relaxed_in": "r²SCAN+U (U = 1.7 eV on Mn)", "starting_structure": "a guess, made by putting other elements into another crystal's structure, with its cell estimated from like compounds, by learned potentials and a fit to DFT's volumes"}, "ground_state": {"method": "r²SCAN+U", "program": "our DFT code", "energy_above_hull_meV_per_atom": 18, "magnetic_order": "ferromagnetic"}, "notes_on_the_results": {"notes": ["The remaining notes are on the crystal's structure and ground state.", "A distortion to a lower symmetry strains the crystal by up to 0.8% and shifts atoms by up to 0.03 Å, which is averaged out in the structure that is given."]}, "run_times": {"this_property": ["Our DFT code, r²SCAN+U single point with Bader charges (18 atoms, 180 k-points, spin-polarised): 53 s on 16 vCPUs (AMD EPYC)."]}}